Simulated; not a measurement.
{"formula": "YCu2Zn", "space_group": "Pnma", "property": "plasma frequency and Fermi velocity", "method": {"name": "r²SCAN", "program": "The DFT code and BoltzTraP2 26.3.1", "known_error": "In our tests on 28 metals, its plasma frequencies missed the measured ones by 13% in the median and were mostly too high, most of all in the magnets Fe and FeSn, at 1.7 and 2.6 times the measured."}, "notes": ["BoltzTraP2 interpolated the bands from 2368 irreducible k-points. The sums over the Fermi surface are at 300 K, without spin–orbit coupling. The plasma frequency is Drude's, unscreened. All electrons are taken to have one mean free path λ, which isn't calculated. Correlations that make electrons heavier are left out."], "structure": {"cell": {"a": 6.939, "b": 4.08, "c": 9.364}, "sites": [["Y", "4c", 0.2253, 0.25, 0.182], ["Cu", "4c", 0.0704, 0.25, 0.8835], ["Cu", "4c", 0.2617, 0.25, 0.4713], ["Zn", "4c", 0.4472, 0.25, 0.8963]], "relaxed_in": "r²SCAN", "starting_structure": "a calculated one from the Alexandria database"}, "values": {"plasma_frequency_eV": 4.21, "rms_fermi_velocity_1e5_m_per_s": 5.01, "resistivity_times_mean_free_path_1e-16_ohm_m2": 14.8, "lowest_plasma_frequency_eV": 2.56, "highest_plasma_frequency_eV": 5.11, "resistivity_times_mean_free_path_along_best_axis_1e-16_ohm_m2": 10.2, "resistivity_times_mean_free_path_along_worst_axis_1e-16_ohm_m2": 34.5}, "ground_state": {"method": "r²SCAN", "program": "dft", "energy_above_hull_meV_per_atom": 22, "magnetic_order": "none"}, "notes_on_the_results": {"notes": ["The plasma frequency is 5.11 eV along b, 4.53 along a and 2.56 along c, with a root mean square of 4.21. On their own k-mesh, these sums have 0.45 states per eV and atom at the Fermi level.", "The resistivity times λ is 10.2 × 10⁻¹⁶ Ω m² along b, 13.2 along a and 34.5 along c, with a harmonic mean of 14.8."]}, "run_times": {"this_property": ["r²SCAN single point with band energies, 13 runs (16 atoms, 168 k-points): from 16 s (bands at 65 k-points) to 40 s (bands at 592 k-points) on 16 vCPUs (AMD EPYC), summing to 6.7 min.", "BoltzTraP2, band interpolation and Boltzmann transport, 5 runs (16 atoms): from 3 s (11 bands, 65 irreducible k-points) to 33 s (12 bands, 2,368 irreducible k-points) on 4 vCPUs (AMD EPYC), summing to 52 s.", "Together these used 1.9 vCPU-hours."]}}